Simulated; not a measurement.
{"formula": "PrMg2Ni9", "space_group": "R-3m", "property": "phonon-limited electrical resistivity", "method": {"name": "An attempt at harmonic phonons and their coupling to each spin's electrons by linear response in PBEsol, without spin–orbit coupling, and then at the Boltzmann equation with the spins held as they came out, whose result our own script scales to the converged plasma energies", "program": "our DFT code"}, "notes": ["Magnons and disorder of the spins are left out. They add to the resistivity and mix the two spins' currents, the more so the nearer the ordering temperature is, which isn't calculated here. The 4f electrons of Pr are held in the core, so their moments neither scatter the carriers here nor count in telling which spin is the majority.", "These numbers are for spins that are held in order, which can itself make directions differ. If the real crystal orders only below 300 K, or not at all, then at 300 K its current isn't polarised, and any disordered moments may scatter more than the phonons do.", "It's in PBEsol since we don't run r²SCAN's linear response on magnets.", "The remaining notes are on the crystal's structure and ground state.", "Pr is calculated as trivalent, with its 4f electrons held in the core, so their moment and levels are left out. Its PAW file is pslibrary's, regenerated with an added f projector that was set by agreement with VASP."], "caution": "Some of these results are doubtful; see the notes after them.", "structure": {"cell": {"a": 4.863, "c": 23.447}, "sites": [["Pr", "3a", 0, 0, 0], ["Mg", "6c", 0, 0, 0.1448], ["Ni", "3b", 0, 0, 0.5], ["Ni", "6c", 0, 0, 0.3337], ["Ni", "18h", 0.1653, 0.8347, 0.2483]], "relaxed_in": "r²SCAN", "starting_structure": "a calculated one from the Materials Project"}, "values": {"resistivity_300K_microohm_cm": null}, "ground_state": {"method": "r²SCAN", "program": "our DFT code", "energy_above_hull_meV_per_atom": 4, "magnetic_order_without_4f_moments": "ferromagnetic"}, "notes_on_the_results": {"notes": ["No value is given. PBEsol loses or turns 69% of its moments, so the response would be of another state than the ground state's. Either state may be the real one.", "Its moments change by 100% with the smearing and k-points of the linear response, so they are too fragile for it. The run's numbers follow all the same. They may be far off.", "Our DFT code relaxed the crystal again in PBEsol, starting from the ground state's magnetic order, where its volume is 1.6% smaller. The moments within its atoms' spheres are 69% below the ground state's, and its net moment is 1.08 μB per formula unit, against the ground state's 3.24. Linear response gave its harmonic phonons and their coupling to each spin's electrons, on a mesh that stands for a supercell 14 Å wide.", "With the spins held as they came out, the Boltzmann equation gives a perfect crystal 35.6 μΩ cm from phonons at 300 K, as the inverse of its mean conductivity. It is 29.0 in the plane of a and b, and 64.8 along c. The mean free path, weighted by the current, is 4.02 nm.", "Carriers, in PBEsol: those of each spin have a plasma energy of 2.07 eV and 0.61 states per eV per atom, with λ = 0.24 and λ_tr = 0.28. λ_tr counts each collision by how much it turns the current.", "The two spins conduct alike along every direction, so the current isn't polarised.", "By Drude's formula, the resistivity is scaled from the plasma energies on the Fermi surface's mesh to the converged ones. On half as many points along each axis of that mesh, it differs by up to 5%. For any spin that carries much of the current, the full mesh's density of states is within 3% of the converged one. The phonons' own mesh wasn't refined. At q = (0, 0, 1.5) and q = (0.5, 0, 0.5) in the reciprocal axes of the cell that is given, where a distortion would double the primitive cell, the phonons are merely interpolated, so an instability there could be missed.", "The remaining notes are on the crystal's structure and ground state.", "DFT often gives a metal weak moments, outside its 4f shells, that the real one lacks, so this one's may not be real. In the real crystal, ordered 4f spins can induce such weak moments, and set their order."], "on_the_method": {"known_error": "It leaves out magnons and disorder of the spins, and in our tests it gave 0.24 to 0.79 times the measured resistivities of seven magnets that are ordered at 300 K, and Fe's current a polarisation of 21%, against 77% measured in a film (arXiv:2412.20531), but no crystal in those tests has 4f moments. Those runs had passed the checks that this one failed."}}, "run_times": {"this_property": ["Our DFT code, PBEsol single point (12 atoms, 64 k-points, spin-polarised): 22 s on 4 vCPUs (Intel Xeon).", "Our DFT code, PBEsol single point (12 atoms, 700 k-points, spin-polarised): 18 s on 16 vCPUs (AMD EPYC).", "Our DFT code, PBEsol relaxation (12 atoms, 256 k-points, spin-polarised, 5 steps): 67 s on 16 vCPUs (Intel Xeon).", "Our DFT code, PBEsol DFPT electron–phonon coupling with its ground state and Boltzmann resistivity (12 atoms, 128 k-points, 16-point q-mesh, 3,456-point fine k- and q-mesh, spin-polarised): 7.0 h on 60 vCPUs (Intel Xeon).", "Together these used 418 vCPU-hours."]}}